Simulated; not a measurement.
{"formula": "La3Au4Ge4", "space_group": "Immm", "property": "plasma frequency and Fermi velocity", "method": {"name": "r²SCAN", "program": "The DFT code and BoltzTraP2 26.3.1", "known_error": "In our tests on 28 metals, its plasma frequencies missed the measured ones by 13% in the median and were mostly too high, most of all in the magnets Fe and FeSn, at 1.7 and 2.6 times the measured."}, "notes": ["BoltzTraP2 interpolated the bands from 2568 irreducible k-points. The sums over the Fermi surface are at 300 K, without spin–orbit coupling. The plasma frequency is Drude's, unscreened. All electrons are taken to have one mean free path λ, which isn't calculated. Correlations that make electrons heavier are left out."], "values": {"plasma_frequency_eV": 2.9, "rms_fermi_velocity_1e5_m_per_s": 4.61, "resistivity_times_mean_free_path_1e-16_ohm_m2": 29.1, "lowest_plasma_frequency_eV": 2.03, "highest_plasma_frequency_eV": 3.25, "resistivity_times_mean_free_path_along_best_axis_1e-16_ohm_m2": 22.8, "resistivity_times_mean_free_path_along_worst_axis_1e-16_ohm_m2": 55.5}, "structure": {"cell": {"a": 4.365, "b": 4.431, "c": 25.782}, "sites": [["La", "2a", 0, 0, 0], ["La", "4j", 0.5, 0, 0.35], ["Au", "4i", 0, 0, 0.2512], ["Au", "4j", 0.5, 0, 0.0947], ["Ge", "4i", 0, 0, 0.4515], ["Ge", "4j", 0.5, 0, 0.1924]], "relaxed_in": "r²SCAN", "starting_structure": "a calculated one, made by putting other elements into a structure from the Materials Project or the Crystallography Open Database and relaxing it with the learned potential PET-OMat"}, "ground_state": {"method": "r²SCAN", "program": "dft", "energy_above_hull_meV_per_atom": 0, "magnetic_order": "none"}, "notes_on_the_results": {"notes": ["The plasma frequency is 3.25 eV along b, 3.25 along a and 2.03 along c, with a root mean square of 2.90. On their own k-mesh, these sums have 0.34 states per eV and atom at the Fermi level.", "The resistivity times λ is 22.8 × 10⁻¹⁶ Ω m² along a, 24.3 along b and 55.5 along c, with a harmonic mean of 29.1."]}, "run_times": {"this_property": ["r²SCAN single point with band energies, 10 runs (11 atoms, 200 k-points): from 14 s (bands at 67 k-points) to 54 s (bands at 1,284 k-points) on 16 vCPUs (AMD EPYC), summing to 5.8 min.", "BoltzTraP2, band interpolation and Boltzmann transport, 5 runs (11 atoms, 6 bands): from 3 s (67 irreducible k-points) to 38 s (2,568 irreducible k-points) on 4 vCPUs (AMD EPYC), summing to 56 s.", "Together these used 97 vCPU-minutes."]}}